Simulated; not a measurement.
{"formula": "RbTl2LaI6", "space_group": "R3", "property": "relaxed structure and formation energy", "method": {"name": "r²SCAN+rVV10", "program": "our DFT code"}, "notes": ["A learned potential took the relaxation's first steps, and DFT finished it. No distortion of lower symmetry was looked for, except any that an order of spins or orbitals brings, so the crystal may be unstable against one.", "The values with spin–orbit coupling rest on a further run, with no atom moved. All the others leave it out. In our tests on six compounds, our DFT code and VASP differed by 0.01 eV per atom on average in the coupling's effect on the formation energy.", "The hull is built from a list of measured and predicted phases of these elements, in the same method. Most of those were relaxed by a learned potential and then loosely by DFT, which in a few left the potential's cell as it was.", "Without spin–orbit coupling, which lowers free atoms of Tl, Pb, Bi and Po, the cohesive energy is too high.", "A label such as Tl1 counts that element's sites, in the structure's order.", "Our list of phases has no other structure of this formula, so none was compared.", "Without spin–orbit coupling, the gap in r²SCAN+rVV10 of a halide of Tl or Pb is typically about 10% too narrow.", "With spin–orbit coupling a gap in r²SCAN+rVV10 is usually too narrow, so it needn't be nearer the real one than the gap without."], "values": {"formation_energy_eV_per_atom": -1.289, "energy_above_hull_meV_per_atom": 77, "cohesive_energy_eV_per_atom": 3.14, "band_gap_eV": 3.1, "gap_is_direct": false, "least_direct_gap_eV": 3.12, "density_g_per_cm3": 4.79, "volume_Å3_per_atom": 48.38, "magnetic_order": "none", "formation_energy_with_spin_orbit_eV_per_atom": -1.246, "band_gap_with_spin_orbit_eV": 2.89, "least_direct_gap_with_spin_orbit_eV": 2.95, "dimensions_of_bonding": 3, "is_polar": true, "nearest_neighbours_Å": {"La–I": 3.16, "Tl–I": 3.42, "Rb–I": 3.55}, "neighbours": {"Rb": "6 I (3 at 3.55 and 3 at 3.67 Å) [RbI₆ octahedron, angles 80 to 108°]", "Tl1": "6 I (3 at 3.42 and 3 at 3.51 Å) [TlI₆ octahedron, angles 77 to 99°]", "Tl2": "6 I at 3.49 Å [TlI₆ octahedron, angles 76 to 110°]", "La": "6 I (3 at 3.16 and 3 at 3.19 Å) [LaI₆ octahedron, angles 84 to 97°]", "I1": "1 La at 3.16 Å, 2 Tl at 3.49 and 3.51 Å and 1 Rb at 3.67 Å", "I2": "1 La at 3.19 Å, 2 Tl at 3.42 and 3.49 Å and 1 Rb at 3.55 Å"}, "lowest_mixture_of_other_formulas": [{"formula": "Rb2LaI5", "space_group": "Pnma", "share_of_atoms": 0.4, "formation_energy_eV_per_atom": -1.783, "structure_is_from": "the Materials Project"}, {"formula": "Tl2LaI5", "space_group": "Pnma", "share_of_atoms": 0.4, "formation_energy_eV_per_atom": -1.273, "structure_is_from": "Alexandria"}, {"formula": "TlI", "space_group": "Cmcm", "share_of_atoms": 0.2, "formation_energy_eV_per_atom": -0.724, "structure_is_from": "the Materials Project"}], "energy_above_that_mixture_meV_per_atom": 77}, "structure": {"cell": {"a": 8.736, "c": 21.96}, "sites": [["Rb", "3a", 0, 0, 0], ["Tl", "3a", 0, 0, 0.202], ["Tl", "3a", 0, 0, 0.7224], ["La", "3a", 0, 0, 0.5184], ["I", "9b", 0.0501, 0.3449, 0.107], ["I", "9b", 0.0644, 0.6931, 0.2768]], "relaxed_in": "r²SCAN+rVV10", "before_relaxation": {"source": "a calculated one from the Alexandria database", "space_group": "R3", "cell": {"a": 8.803, "c": 23.287}, "sites": [["Rb", "3a", 0, 0, 0], ["Tl", "3a", 0, 0, 0.1952], ["Tl", "3a", 0, 0, 0.7069], ["La", "3a", 0, 0, 0.5114], ["I", "9b", 0.0424, 0.3488, 0.105], ["I", "9b", 0.0593, 0.6831, 0.2648]]}}, "notes_on_the_results": {"notes": ["Through its 6 I, Tl1 shares edges with 3 La, and corners with 6 Tl (Tl–I–Tl 117 to 140°). Through its 6 I, Tl2 shares a face with 1 La, and corners with 6 Tl (Tl–I–Tl 117 to 140°) and 3 La. Through its 6 I, La shares a face with 1 Tl, edges with 3 Tl, and corners with 3 Tl. That count leaves out Rb.", "The formation energy is relative to bcc Rb, hcp Tl, double hcp La and solid I₂.", "No moments survive from a start with parallel spins.", "The band gap is indirect, from Γ to a point near k = (0.2, 0.3, 1.4). The least direct gap lies at Γ. Here k is in the reciprocal axes of the conventional cell."], "on_the_method": {"known_error": "On compounds with a large volume per atom in our tests, it missed measured formation enthalpies by 0.06 eV per atom and volumes by 1.7% on average. Its competing phases and elements may have used any of our builds. Put on one zero, their energies agreed within 0.13 meV per atom in nine of ten, but about one magnetic run in fifty ended in another state."}}, "run_times": {"relaxation_and_ground_state": ["The learned potential PET-MAD, first guess at the structure, which DFT may not use (10 atoms): 15 s on 4 vCPUs (Intel Xeon).", "Our DFT code, r²SCAN+rVV10 single point, 2 runs (10 atoms): 12 s (16 k-points) and 19 s (25 k-points, spin-polarised) on 4 vCPUs (Intel Xeon).", "Our DFT code, r²SCAN+rVV10 relaxation, 2 runs (10 atoms): 11 s (98 k-points, 2 steps) and 14 s (25 k-points, 7 steps) on 16 vCPUs (Intel Xeon).", "Our DFT code, r²SCAN+rVV10 single point with band energies (10 atoms, 3×3×3 k-mesh, bands at 44 k-points): 6 s on 16 vCPUs (AMD EPYC).", "Our DFT code, r²SCAN+rVV10 single point with band energies (10 atoms, 3×3×3 k-mesh, bands at 18 k-points): 30 s on 4 vCPUs (Intel Xeon).", "Our DFT code, r²SCAN+rVV10+SOC single point with band energies, 2 runs (10 atoms, 16 k-points): 16 s (with a search for the band edges over many further k-points) and 21 s (bands at 10 k-points) on 16 vCPUs (Intel Xeon).", "Together these used 23 vCPU-minutes."]}}